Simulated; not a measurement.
{"material": "amorphous SiO₂/largely crystalline HfO₂ with an oxide layer of 50% Mg and 50% Sc, at 10.9×10¹⁴ cations/cm²", "family": "thinner and thicker dipole layers between amorphous silica and largely crystalline hafnia", "design": {"dopant": "Sc", "codopant": "Mg", "share": 50, "cations": 12}, "added_cations_1e14_per_cm2": {"Mg": 5.44, "Sc": 5.44}, "method": "Learned potentials made this structure. NEP89 quenched the two films, and PET-MAD relaxed them, and then, with every mass set to 25 u, melted the middle of the stack at 5000 K, held it at 3200 K for 4.5 ps, cooled it to 1400 K in 9 ps and then to 100 K, and relaxed it. r²SCAN at 500 eV (PAW, Γ point, dipole correction) then relaxed it for up to 12 steps, towards 0.12 eV/Å. Atoms tagged 0 stayed where the potentials put them, and those tagged 2 moved as one body. The undoped stacks' and crystalline oxides' values were calculated beforehand in the DFT code, with the same PAW files. A threshold shift is the vacuum step of a blank, which is the same stack with a layer of HfO₂, less this stack's. The blank's layer has as many cations as this one. What HSE06 adds to the blank is taken from a blank with eight. No cell was tested for whether bonds still join the silica to the hafnia.", "check_against_measurements": "At this dose the method failed its check. With La, Al and Y, mean shifts from the blank were 0.37 V off, where predicting no shift gives 0.29, though the three came out in the measured order. From the stack with no layer, which wasn't the check's zero, they were 0.20 V off. The measured values were interpolated or scaled from other doses, and the other elements and quantities are unchecked at this one. Measured with Mg alone, in other stacks: −0.2 V (Ritzenthaler et al., ICICDT 2015) and −0.5 V (Sato et al., VLSI Symposium 2008), both at unknown doses. Measured with Sc alone, in other stacks: −0.05 V for a whole film of its oxide, with fixed charge taken out (Adachi et al., ECS Transactions 11(4), 157, 2007).", "limits": "There is no silicon channel, gate metal or fixed charge, and the layer was put at the interface by hand. The potentials have no explicit long-range electrostatics. PET-MAD's energies favour large dipoles more than r²SCAN's do, so it probably exaggerates differences between layers. The slab's free faces can set its gap. The melt's height is fixed by an assumed volume for each oxide, which the added thickness mostly repeats.", "note": "This is one small glass. Its step scatters from glass to glass by 0.6 to 1.2 V, depending on the layer, so only the mean of many is a prediction. A state's shares are as the DFT code divides it among the atoms, and another division would give other shares.", "zero_of_the_shifts": "The blank only adds HfO₂ to HfO₂, which should shift nothing, yet its vacuum step lies 0.41 ± 0.05 V from that of the stack with no layer, for an unknown cause. So the zero of these shifts is unsure by about that much, and those from the blank were mostly more negative than the measured ones.", "threshold_shift_of_all_cells_V": {"mean": -0.558, "standard_error": 0.078, "cells": 127, "mean_from_the_stack_with_no_layer": -0.146}, "r2SCAN": {"vacuum_step_hafnia_less_silica_eV": -1.349, "slab_gap_eV": 4.095, "highest_filled_state_shares": {"O": 0.95, "Si": 0.03, "Hf": 0.01, "Sc": 0.0, "Mg": 0.02}, "lowest_empty_state_shares": {"O": 0.4, "Si": 0.0, "Hf": 0.57, "Sc": 0.03, "Mg": 0.0}, "threshold_shift_V": -0.738, "largest_force_left_eV_per_angstrom": 0.118, "dopants": {"Mg": {"effective_coordination_number": 4.08, "oxygen_bond_angstrom": 1.996, "share_of_its_oxygens_on_Si": 0.67, "share_of_its_oxygens_on_Hf": 0.39}, "Sc": {"effective_coordination_number": 4.77, "oxygen_bond_angstrom": 2.071, "share_of_its_oxygens_on_Si": 0.32, "share_of_its_oxygens_on_Hf": 0.68}}, "Si_O_Si_bridges": 39, "oxygens_on_one_Si": 18, "O_O_bonds": 0}, "structure_from_the_learned_potentials": {"cell_angstrom": [10.5, 10.5, 29.0], "elements": "O O Si O Si O O O O O Si Si O O O O O O O Si O O Si O O O O O Si O O O O Si O Si O Si O O Si O O O Si O O O Si O Si Si Si Si Si O O O O O O O O O Si Si Si Si O Si O Si O O O Hf O O O O O O O Hf Hf O O O O O Hf Hf O O O O O O Hf Hf O O Hf O Hf O O Hf Hf O Hf Hf O O Hf O Hf O O Hf O O O O O O Hf O Hf O O Hf O O O Hf O Hf Hf O O Hf Hf O O O Sc O Sc Sc O O O Mg Sc Mg Mg O O Sc O O O Mg O Sc O Mg O Mg O", "tags": "111011001000011111000100110010101011101010011011010000000011000001111111212212121112222111212211112111111221122112221222212122221122111211222112111111111111111111111111111", "positions_angstrom": [[2.95, 3.757, 13.295], [10.304, 4.679, 9.449], [2.051, 0.414, 9.366], [2.556, 7.418, 8.569], [3.779, 2.712, 12.402], [9.189, 4.853, 14.131], [2.048, 0.667, 7.742], [3.734, 3.728, 5.809], [1.18, 9.596, 9.67], [0.396, 8.59, 7.525], [4.088, 7.032, 8.219], [5.14, 9.681, 6.69], [4.251, 5.845, 7.132], [2.273, 9.287, 12.391], [4.835, 9.259, 12.035], [6.678, 4.728, 12.306], [0.4, 7.245, 9.93], [0.64, 5.628, 11.88], [7.866, 5.01, 7.42], [4.957, 4.532, 6.493], [5.914, 10.472, 7.892], [8.276, 10.475, 9.081], [1.022, 4.642, 8.383], [4.654, 8.32, 7.429], [6.915, 1.578, 10.659], [6.364, 8.898, 10.004], [7.579, 8.41, 7.72], [7.849, 2.363, 8.159], [0.04, 1.653, 11.288], [9.134, 9.117, 5.648], [8.06, 2.32, 13.536], [1.551, 3.405, 7.471], [7.013, 4.556, 9.775], [1.189, 8.236, 8.873], [6.292, 6.965, 11.564], [10.249, 5.873, 10.578], [3.339, 6.09, 11.796], [7.139, 3.821, 8.239], [4.125, 3.768, 11.063], [9.204, 5.132, 5.277], [2.389, 0.762, 16.45], [6.347, 9.361, 5.615], [3.873, 10.435, 6.017], [2.312, 4.898, 9.395], [6.272, 8.623, 11.588], [7.524, 7.031, 5.534], [1.103, 4.669, 15.167], [1.371, 1.54, 10.285], [2.306, 0.413, 6.159], [3.462, 10.456, 10.075], [7.704, 5.474, 5.871], [7.001, 9.549, 8.715], [0.225, 5.644, 5.664], [2.143, 3.384, 5.929], [7.676, 8.526, 6.095], [5.615, 3.677, 7.71], [6.231, 4.824, 5.465], [2.024, 1.841, 5.425], [4.561, 6.211, 9.566], [9.422, 2.152, 10.211], [0.423, 7.21, 5.208], [0.58, 5.734, 7.258], [1.295, 9.807, 5.493], [1.266, 4.502, 5.1], [0.193, 8.676, 5.933], [3.517, 5.227, 10.409], [7.176, 5.631, 11.045], [8.087, 1.508, 9.578], [8.699, 6.144, 10.964], [8.416, 3.549, 14.604], [3.449, 1.151, 12.316], [3.486, 10.11, 11.699], [9.229, 6.88, 22.066], [9.086, 1.995, 18.323], [7.479, 9.633, 23.839], [5.732, 8.344, 23.459], [1.553, 8.524, 18.486], [2.233, 4.361, 21.876], [7.05, 8.262, 18.945], [3.983, 1.95, 23.898], [3.793, 1.6, 16.186], [6.948, 0.348, 15.176], [5.73, 10.437, 18.077], [9.235, 3.102, 23.464], [0.481, 0.517, 22.365], [5.737, 4.352, 21.879], [0.485, 1.951, 23.892], [3.941, 8.585, 19.166], [0.391, 0.021, 20.142], [7.048, 3.087, 19.539], [9.23, 8.345, 23.458], [8.492, 0.216, 13.408], [3.976, 9.635, 23.833], [7.48, 7.193, 23.886], [7.434, 7.365, 16.524], [9.821, 10.303, 14.754], [2.702, 0.491, 18.074], [7.28, 5.82, 20.234], [7.481, 5.762, 22.359], [5.72, 9.415, 19.796], [0.763, 2.927, 19.981], [6.507, 5.164, 17.812], [7.684, 3.321, 17.51], [0.878, 5.73, 20.149], [2.291, 9.835, 19.766], [3.978, 7.195, 23.885], [3.981, 4.39, 23.831], [2.245, 4.279, 19.764], [9.101, 9.644, 19.518], [0.476, 9.636, 23.83], [3.979, 5.764, 22.359], [5.677, 6.427, 16.321], [7.471, 0.096, 20.284], [7.485, 1.948, 23.9], [3.982, 0.517, 22.371], [0.483, 4.391, 23.827], [5.724, 4.608, 19.77], [5.735, 9.603, 21.881], [2.232, 6.883, 22.061], [5.735, 3.099, 23.466], [2.234, 1.631, 22.077], [4.042, 6.324, 17.443], [5.731, 6.877, 22.069], [1.819, 7.002, 16.41], [2.228, 9.607, 21.875], [9.233, 4.356, 21.876], [2.234, 3.102, 23.462], [5.734, 1.628, 22.084], [3.223, 8.241, 17.191], [4.083, 0.455, 20.211], [9.232, 1.631, 22.08], [7.482, 0.514, 22.372], [4.084, 3.242, 19.179], [9.059, 4.573, 18.613], [4.524, 5.645, 14.872], [2.23, 8.347, 23.455], [9.746, 6.378, 17.029], [4.52, 1.535, 18.275], [0.48, 5.766, 22.354], [7.486, 4.389, 23.834], [9.225, 9.606, 21.879], [9.333, 3.129, 19.955], [8.161, 6.575, 18.399], [0.481, 7.195, 23.881], [5.221, 2.75, 13.224], [0.661, 7.596, 13.903], [5.789, 1.959, 15.166], [1.74, 4.573, 17.797], [0.672, 6.696, 18.38], [2.732, 5.292, 16.146], [0.38, 2.631, 12.462], [3.946, 5.515, 20.288], [5.054, 8.376, 16.264], [1.694, 7.311, 12.25], [4.724, 5.098, 13.0], [0.459, 3.478, 16.671], [6.83, 2.838, 12.017], [5.988, 2.34, 17.146], [1.045, 1.612, 16.379], [10.367, 6.315, 15.101], [2.348, 9.787, 15.781], [7.399, 9.254, 12.554], [6.978, 3.819, 15.38], [9.674, 0.834, 16.506], [9.879, 0.317, 11.988], [6.954, 9.402, 16.738], [9.574, 7.695, 19.336], [1.074, 9.472, 14.123], [9.17, 2.865, 15.943], [0.974, 4.202, 13.206], [8.77, 9.934, 17.574]]}, "structure_after_r2SCAN": {"cell_angstrom": [10.5, 10.5, 29.0], "elements": "O O Si O Si O O O O O Si Si O O O O O O O Si O O Si O O O O O Si O O O O Si O Si O Si O O Si O O O Si O O O Si O Si Si Si Si Si O O O O O O O O O Si Si Si Si O Si O Si O O O Hf O O O O O O O Hf Hf O O O O O Hf Hf O O O O O O Hf Hf O O Hf O Hf O O Hf Hf O Hf Hf O O Hf O Hf O O Hf O O O O O O Hf O Hf O O Hf O O O Hf O Hf Hf O O Hf Hf O O O Sc O Sc Sc O O O Mg Sc Mg Mg O O Sc O O O Mg O Sc O Mg O Mg O", "tags": "111011001000011111000100110010101011101010011011010000000011000001111111212212121112222111212211112111111221122112221222212122221122111211222112111111111111111111111111111", "positions_angstrom": [[3.088, 3.781, 13.219], [10.304, 4.68, 9.443], [2.112, 0.402, 9.345], [2.556, 7.418, 8.569], [3.897, 2.74, 12.318], [9.365, 4.864, 13.826], [2.048, 0.667, 7.742], [3.734, 3.728, 5.809], [1.244, 9.59, 9.675], [0.396, 8.59, 7.525], [4.088, 7.032, 8.219], [5.14, 9.681, 6.69], [4.251, 5.845, 7.132], [2.395, 9.308, 12.264], [4.96, 9.341, 12.03], [6.837, 4.73, 12.267], [0.403, 7.264, 9.916], [0.686, 5.643, 11.815], [7.866, 5.01, 7.42], [4.957, 4.532, 6.493], [5.914, 10.472, 7.892], [8.31, 10.45, 9.035], [1.022, 4.642, 8.383], [4.654, 8.32, 7.429], [6.935, 1.502, 10.592], [6.396, 8.84, 9.984], [7.579, 8.41, 7.72], [7.849, 2.363, 8.159], [0.105, 1.656, 11.192], [9.134, 9.117, 5.648], [8.185, 2.312, 13.326], [1.551, 3.405, 7.471], [7.044, 4.54, 9.775], [1.189, 8.236, 8.873], [6.272, 6.935, 11.572], [10.263, 5.893, 10.549], [3.35, 6.104, 11.717], [7.139, 3.821, 8.239], [4.195, 3.793, 10.966], [9.204, 5.132, 5.277], [2.673, 0.872, 16.138], [6.347, 9.361, 5.615], [3.873, 10.435, 6.017], [2.322, 4.901, 9.365], [6.343, 8.61, 11.573], [7.524, 7.031, 5.534], [1.26, 4.794, 14.939], [1.438, 1.569, 10.205], [2.306, 0.413, 6.159], [3.551, 10.468, 10.004], [7.704, 5.474, 5.871], [7.001, 9.549, 8.715], [0.225, 5.644, 5.664], [2.143, 3.384, 5.929], [7.676, 8.526, 6.095], [5.615, 3.677, 7.71], [6.231, 4.824, 5.465], [2.024, 1.841, 5.425], [4.602, 6.213, 9.538], [9.448, 2.166, 10.156], [0.423, 7.21, 5.208], [0.58, 5.734, 7.258], [1.295, 9.807, 5.493], [1.266, 4.502, 5.1], [0.193, 8.676, 5.933], [3.539, 5.231, 10.35], [7.233, 5.658, 11.006], [8.127, 1.478, 9.533], [8.717, 6.234, 10.888], [8.614, 3.566, 14.332], [3.529, 1.19, 12.228], [3.604, 10.15, 11.627], [9.576, 6.953, 21.724], [9.433, 2.056, 18.015], [7.826, 9.706, 23.498], [6.078, 8.417, 23.118], [1.87, 8.59, 18.191], [2.58, 4.433, 21.534], [7.32, 8.299, 18.576], [4.33, 2.023, 23.556], [4.09, 1.678, 15.882], [7.148, 0.364, 14.919], [6.043, 10.503, 17.749], [9.582, 3.174, 23.122], [0.827, 0.589, 22.023], [6.084, 4.425, 21.537], [0.832, 2.023, 23.551], [4.263, 8.687, 18.822], [0.721, 0.105, 19.814], [7.398, 3.156, 19.25], [9.576, 8.418, 23.116], [8.614, 0.202, 13.262], [4.323, 9.707, 23.492], [7.827, 7.266, 23.544], [7.728, 7.385, 16.184], [9.987, 10.376, 14.568], [2.979, 0.587, 17.758], [7.625, 5.878, 19.91], [7.828, 5.834, 22.018], [6.05, 9.48, 19.458], [1.111, 2.998, 19.668], [6.801, 5.221, 17.521], [7.976, 3.365, 17.226], [1.213, 5.809, 19.831], [2.615, 9.914, 19.43], [4.325, 7.268, 23.544], [4.328, 4.463, 23.49], [2.584, 4.355, 19.43], [9.449, 9.708, 19.206], [0.823, 9.708, 23.488], [4.326, 5.836, 22.018], [5.941, 6.474, 16.045], [7.806, 0.144, 19.943], [7.832, 2.021, 23.559], [4.328, 0.589, 22.03], [0.829, 4.464, 23.485], [6.047, 4.668, 19.446], [6.082, 9.676, 21.539], [2.578, 6.956, 21.72], [6.082, 3.171, 23.124], [2.58, 1.703, 21.736], [4.302, 6.398, 17.151], [6.077, 6.95, 21.728], [2.108, 7.122, 16.086], [2.575, 9.679, 21.534], [9.58, 4.428, 21.534], [2.581, 3.175, 23.12], [6.081, 1.7, 21.742], [3.522, 8.321, 16.861], [4.423, 0.535, 19.877], [9.578, 1.704, 21.738], [7.829, 0.586, 22.031], [4.41, 3.313, 18.865], [9.391, 4.626, 18.257], [4.744, 5.684, 14.642], [2.577, 8.42, 23.113], [10.04, 6.452, 16.735], [4.812, 1.586, 17.981], [0.827, 5.838, 22.012], [7.832, 4.462, 23.492], [9.572, 9.679, 21.537], [9.685, 3.213, 19.634], [8.47, 6.628, 18.079], [0.828, 7.268, 23.54], [5.367, 2.77, 13.051], [0.698, 7.728, 13.679], [6.039, 2.016, 14.924], [2.034, 4.678, 17.494], [0.986, 6.773, 18.053], [2.953, 5.39, 15.813], [0.448, 2.619, 12.379], [4.287, 5.596, 19.956], [5.35, 8.42, 15.946], [1.738, 7.369, 12.089], [4.874, 5.163, 12.804], [0.685, 3.588, 16.432], [6.955, 2.865, 11.841], [6.284, 2.39, 16.886], [1.338, 1.736, 16.07], [10.461, 6.374, 14.793], [2.606, 9.894, 15.482], [7.539, 9.162, 12.485], [7.21, 3.883, 15.14], [9.973, 0.932, 16.271], [9.984, 0.284, 11.817], [7.257, 9.416, 16.452], [9.875, 7.76, 19.016], [1.216, 9.552, 13.936], [9.418, 2.908, 15.643], [1.106, 4.194, 13.06], [9.076, 9.984, 17.28]]}, "run_times": ["melt and quench of 2 cells with the learned potential PET-MAD, 64 runs (171 atoms): 2,186 to 6,576 s each on 4 vCPUs (AMD EPYC, Intel Xeon).", "r²SCAN relaxation, 127 runs (171 atoms): 106 to 808 s each on 16 vCPUs (AMD EPYC, Intel Xeon).", "HSE06 single point, 4 runs (171 atoms): 643 to 748 s each on 16 vCPUs (AMD EPYC)."]}